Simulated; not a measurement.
{"kind": "a ferroelectric domain wall in a random alloy", "material": "Zn₀.₆₆₇Mg₀.₃₃₃O", "phase": "wurtzite (P6₃mc), whose non-polar parent has flat hexagonal layers. That phase is assumed, and needn't be the stable one, nor switch in practice", "condition": "on its own relaxed lattice", "wall": "180° wall on (10-10), the zigzag inversion boundary IDB*", "method": "Plane-wave PAW DFT at 0 K, with no applied field and no zero-point energy, in the DFT code, whose builds are named with the runs below. The main method is r²SCAN+rVV10, on whose forces the structures were relaxed. The periodic cell has 216 sites and two walls, and is 25 Å long. It holds one random arrangement (number 3), with the guests spread evenly over the planes, and its lattice is the single domain's, relaxed in the host's shape. The wall's energy is the mean of four walls, from two cells in which the domains have changed places, so that the alloy's local preference for either domain cancels. One wall was then put at four places, 2.8 Å apart, which climbing elastic bands join, with the wall held flat, so that all the rows of atoms in one plane reverse together. A wall that moves row by row meets lower barriers. The learned potential PET-MAD proposed starts and steps. It relaxed 6 shaken copies of each single domain, 11 of each place of the wall and several starting paths for each band, and DFT tried the lowest. A copy of a single domain in which a row had reversed wasn't counted, though in a rich alloy one can be lower. The values in r²SCAN, PBEsol, LDA and HSE06 are single points on the main method's structures, stretched as each one's lattice of the pure host is, which tend to agree better than separate relaxations would. In a rich alloy the pure host's stretch leaves the other methods under stress. The DFT code's energies are on a shifted 2×2×1 k-mesh, at a cutoff of 540 eV (510 in HSE06). Its search for lower electronic states was on for each of those points, which were closed shells, without spin.", "numerical_checks": "One arrangement in a small cell is only a sample. Along one series of AlScN the wall's energy strayed from a smooth trend by up to about 20%. Barriers hold only for the cell that is named, since in AlN eight lone defects' effects on one changed by 100% of their mean size, on average, in a cell of twice the area.", "series": ["The 180° wall on (10-10), the zigzag inversion boundary IDB*, in ZnO alloyed with Mg, in arrangement 3, changing the share of its Zn that is replaced", "The 180° wall on (10-10), the zigzag inversion boundary IDB*, in ZnO with about 33% of its Zn replaced, in arrangement 3, changing the guests"], "lab_check": "No measured barrier or binding energy was found, nor any directly measured wall energy, so those are unchecked. The main method met five of six marks on walls' structure and gap, which were set beforehand. At GaN's (10-10) wall one domain's Ga layers lie 7.5 pm along c from the other's N layers, against a measured 8 ± 1 (7% less), and the wall expands by 4.7 pm, against 0 ± 4, which is the miss (1.7% of the planes' spacing; Labat et al., doi:10.1021/acsnano.5b03857). That plane is lower than (11-20), as is seen. The gap there is unchanged within 0.4%, where luminescence suggests a fall of 0.55% (arXiv:1607.04036). That met its mark only barely, so small changes of a gap shouldn't be trusted. In GaN with 31% Sc, the steps between facing columns are 2% larger for the metals, and 15% smaller for N, than those imaged in a film that its authors modelled at that share (arXiv:2312.08645).", "wall_energy_mJ_per_m2": {"r²SCAN+rVV10": 167, "r²SCAN": 153, "PBEsol": 150, "LDA": 173, "HSE06": 135}, "mean_barrier_of_the_three_steps_in_both_directions_mJ_per_m2": {"r²SCAN+rVV10": 220, "r²SCAN": 216, "PBEsol": 209, "LDA": 233, "HSE06": 215}, "agreement": "The methods agree on the sign of the wall's energy, and span 22% of the largest value. The methods agree on the sign of the mean barrier to one step of the wall, and span 10% of the largest value.", "frame": "The wall lies in the xy plane, with the domain A above it and B below, and a step moves it upwards, so that B grows. From the non-polar parent, A's cations are shifted against its anions towards +x, and B's towards −x, and at a 90° wall both towards +z as well. A row is a line of atoms along x.", "steps": [{"band": 1, "cations_in_the_rows_that_reverse": {"Zn": 8, "Mg": 4}, "barrier_upwards_and_downwards_eV": {"r²SCAN+rVV10": [1.308, 1.32], "r²SCAN": [1.292, 1.303], "PBEsol": [1.248, 1.255], "LDA": [1.365, 1.367], "HSE06": [1.297, 1.303]}}, {"band": 2, "cations_in_the_rows_that_reverse": {"Mg": 4, "Zn": 8}, "barrier_upwards_and_downwards_eV": {"r²SCAN+rVV10": [1.481, 1.5], "r²SCAN": [1.468, 1.487], "PBEsol": [1.418, 1.434], "LDA": [1.533, 1.546], "HSE06": [1.466, 1.48]}}, {"band": 3, "cations_in_the_rows_that_reverse": {"Zn": 8, "Mg": 4}, "barrier_upwards_and_downwards_eV": {"r²SCAN+rVV10": [1.337, 1.293], "r²SCAN": [1.323, 1.279], "PBEsol": [1.277, 1.248], "LDA": [1.389, 1.373], "HSE06": [1.325, 1.289]}}], "in_r²SCAN+rVV10": {"lattice_Å": {"a": 3.239, "c": 5.158}, "shift_between_the_domains_as_a_share_of_the_pure_host's": 0.964, "wall's_area_in_the_cell_Å2": 100.2, "pure_host's_wall_energy_mJ_per_m2": 185, "bonds_and_charges": {"about": "An ion's neighbours are the counter-ions within 1.27 times the mean of its three shortest bonds.", "in_a_single_domain": {"Mg": {"ions_by_number_of_neighbours": {"4": 36}, "shortest_mean_longest_bond_Å": [1.948, 1.96, 1.974], "least_and_most_Bader_charge": [1.73, 1.74]}, "O": {"least_and_most_Bader_charge": [-1.71, -1.29]}, "Zn": {"ions_by_number_of_neighbours": {"4": 72}, "shortest_mean_longest_bond_Å": [1.958, 1.971, 1.987], "least_and_most_Bader_charge": [1.27, 1.28]}}, "within_2.9_Å_of_the_walls": {"Mg": {"ions_by_number_of_neighbours": {"4": 16}, "shortest_mean_longest_bond_Å": [1.935, 1.956, 2.006], "least_and_most_Bader_charge": [1.73, 1.74]}, "O": {"least_and_most_Bader_charge": [-1.6, -1.29]}, "Zn": {"ions_by_number_of_neighbours": {"4": 32}, "shortest_mean_longest_bond_Å": [1.941, 1.971, 2.045], "least_and_most_Bader_charge": [1.27, 1.29]}}}}, "gap_on_the_k-mesh,_which_misses_Γ,_in_a_single_domain_and_with_the_walls_eV": {"r²SCAN+rVV10": [2.65, 2.67], "HSE06": [3.88, 3.89]}, "structure_in_r²SCAN+rVV10": {"about": "The atoms within 2.9 Å of the plane where the domains were joined, in Å.", "cell": [[10.316, 0.0, 0.0], [0.0, 9.716, 0.0], [-0.004, 1.629, 25.358]], "atoms": ["Zn -0.251 6.464 -1.880", "O 2.927 6.480 -1.880", "Mg -0.253 0.026 -1.895", "O 2.898 -0.002 -1.894", "Zn -0.272 3.223 -1.873", "O 2.946 3.230 -1.905", "Zn 4.909 6.491 -1.870", "O 8.081 6.478 -1.903", "Zn 4.879 -0.021 -1.886", "O 8.098 -0.002 -1.915", "Mg 4.905 3.248 -1.888", "O 8.058 3.227 -1.918", "Zn 2.311 8.094 -0.982", "O 0.267 8.111 -0.960", "Mg 2.362 1.631 -0.964", "O 0.361 1.616 -0.970", "Zn 2.363 4.836 -0.975", "O 0.328 4.846 -0.962", "Mg 7.528 8.104 -0.976", "O 5.531 8.103 -0.970", "Zn 7.486 1.598 -1.002", "O 5.444 1.618 -0.965", "Zn 7.516 4.855 -0.991", "O 5.480 4.858 -0.974", "Mg 0.368 8.092 0.997", "O 2.361 8.089 0.986", "Mg 0.365 1.629 0.988", "O 2.372 1.619 0.992", "Zn 0.384 4.851 1.009", "O 2.419 4.861 0.989", "Zn 5.575 8.097 0.999", "O 7.611 8.075 0.979", "Zn 5.543 1.611 0.999", "O 7.578 1.609 0.966", "Zn 5.530 4.856 0.984", "O 7.557 4.859 0.972", "Zn 2.971 9.714 1.887", "O -0.189 9.721 1.906", "Zn 2.977 3.223 1.912", "O -0.197 3.235 1.919", "Mg 2.995 6.490 1.888", "O -0.205 6.473 1.914", "Zn 8.146 9.706 1.912", "O 4.955 9.706 1.906", "Zn 8.139 3.245 1.880", "O 4.962 3.234 1.910", "Mg 8.146 6.450 1.908", "O 4.961 6.483 1.907"]}, "run_times": ["r²SCAN+rVV10 relaxation of the unit cell, with starts or steps proposed by the learned potential PET-MAD, and its Berry phases (4 atoms): 22 s on 8 vCPUs (AMD EPYC).", "r²SCAN+rVV10 relaxations and elastic bands of a clean wall in the DFT code, with starts or steps proposed by the learned potential PET-MAD (36 atoms): 310 s on 8 vCPUs (AMD EPYC).", "r²SCAN+rVV10 single points, with a search for lower electronic states (36 atoms): 49 s on 8 vCPUs (AMD EPYC).", "r²SCAN+rVV10 relaxations of the alloy's two single domains, in the DFT code, with starts or steps proposed by the learned potential PET-MAD (216 atoms): 303 s on 16 vCPUs (AMD EPYC).", "r²SCAN+rVV10 relaxations of the alloy with the wall at one place, in the DFT code, with starts or steps proposed by the learned potential PET-MAD, 5 runs (216 atoms): 189 to 505 s each on 16 vCPUs (AMD EPYC, Intel Xeon).", "r²SCAN+rVV10 elastic bands of one step of the wall, in the DFT code, with starts or steps proposed by the learned potential PET-MAD, 3 runs (216 atoms): 1,426 to 2,603 s each on 16 vCPUs (AMD EPYC, Intel Xeon).", "r²SCAN+rVV10 single points, with a search for lower electronic states (216 atoms): 640 s on 16 vCPUs (AMD EPYC).", "r²SCAN relaxation of the unit cell, with starts or steps proposed by the learned potential PET-MAD, and its Berry phases (4 atoms): 23 s on 8 vCPUs (AMD EPYC).", "r²SCAN single points, with a search for lower electronic states (216 atoms): 513 s on 16 vCPUs (AMD EPYC).", "PBEsol relaxation of the unit cell, with starts or steps proposed by the learned potential PET-MAD, and its Berry phases (4 atoms): 19 s on 8 vCPUs (AMD EPYC).", "PBEsol single points, with a search for lower electronic states (216 atoms): 1,191 s on 16 vCPUs (Intel Xeon).", "LDA relaxation of the unit cell, with starts or steps proposed by the learned potential PET-MAD, and its Berry phases (4 atoms): 22 s on 8 vCPUs (AMD EPYC).", "LDA single points, with a search for lower electronic states (216 atoms): 426 s on 16 vCPUs (AMD EPYC).", "HSE06 relaxation of the unit cell, with starts or steps proposed by the learned potential PET-MAD (4 atoms): 25 s on 8 vCPUs (AMD EPYC).", "HSE06 single points, with a search for lower electronic states (216 atoms): 12,959 s on 32 vCPUs (Intel Xeon)."]}